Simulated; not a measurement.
{"material": "amorphous SiO₂/largely crystalline HfO₂ with an oxide layer of 50% Dy and 50% La, at 3.6×10¹⁴ cations/cm²", "family": "thinner and thicker dipole layers between amorphous silica and largely crystalline hafnia", "design": {"dopant": "La", "codopant": "Dy", "share": 50, "cations": 4}, "added_cations_1e14_per_cm2": {"Dy": 1.81, "La": 1.81}, "method": "Learned potentials made this structure. NEP89 quenched the two films, and PET-MAD relaxed them, and then, with every mass set to 25 u, melted the middle of the stack at 5000 K, held it at 3200 K for 4.5 ps, cooled it to 1400 K in 9 ps and then to 100 K, and relaxed it. r²SCAN in our DFT code at 500 eV (PAW, Γ point, dipole correction) then relaxed it for up to 12 steps, towards 0.12 eV/Å. Atoms tagged 0 stayed where the potentials put them, and those tagged 2 moved as one body. The undoped stacks' and crystalline oxides' values were calculated beforehand in our DFT code, with the same PAW files. A threshold shift is the vacuum step of a blank, which is the same stack with a layer of HfO₂, less this stack's. The learned potential is poor for open 4f shells, so it melted Y in place of Dy, and only the DFT relaxation tells the two apart. There Dy is trivalent, with its 4f electrons held in the core, so their levels are left out of the gap. The blank's layer has as many cations as this one. What HSE06 adds to the blank is taken from a blank with eight. No cell was tested for whether bonds still join the silica to the hafnia.", "check_against_measurements": "At this dose the method failed its check. With La, Al and Y, mean shifts from the blank were 0.165 V off, where predicting no shift gives 0.166, though the three came out in the measured order. From the stack with no layer, which wasn't the check's zero, they were 0.05 V off. The measured values were interpolated or scaled from other doses, and the other elements and quantities are unchecked at this one. Measured with Dy alone, in other stacks: about −0.25 V from a 1 nm cap, of which an unknown share reached the interface (Van Elshocht et al., Journal of Vacuum Science and Technology B 27, 209, 2009). Measured with La alone, in other stacks: −55 mV for each 10¹⁴/cm² (Suarez-Segovia et al., IEEE Electron Device Letters), and −0.35 V from a cap of unknown dose (Sato et al., VLSI Symposium 2008).", "limits": "There is no silicon channel, gate metal or fixed charge, and the layer was put at the interface by hand. The potentials have no explicit long-range electrostatics. PET-MAD's energies favour large dipoles more than r²SCAN's do, so it probably exaggerates differences between layers. The slab's free faces can set its gap. The melt's height is fixed by an assumed volume for each oxide, which the added thickness mostly repeats.", "note": "This is one small glass. Its step scatters from glass to glass by 0.6 to 1.2 V, depending on the layer, so only the mean of many is a prediction. A state's shares are as our DFT code divides it among the atoms, and another division would give other shares.", "caution": "Some of these results are doubtful; see the notes after them.", "zero_of_the_shifts": "The blank only adds HfO₂ to HfO₂, which should shift nothing, yet its vacuum step lies 0.21 ± 0.05 V from that of the stack with no layer, for an unknown cause. So the zero of these shifts is unsure by about that much, and those from the blank were mostly more negative than the measured ones.", "threshold_shift_of_all_cells_V": {"mean": -0.312, "standard_error": 0.072, "cells": 128, "mean_from_the_stack_with_no_layer": -0.099}, "r2SCAN": {"vacuum_step_hafnia_less_silica_eV": -1.69, "slab_gap_eV": 4.476, "highest_filled_state_shares": {"Si": 0.01, "O": 0.95, "Hf": 0.03, "Dy": 0.0, "La": 0.0}, "lowest_empty_state_shares": {"Si": 0.0, "O": 0.39, "Hf": 0.6, "Dy": 0.0, "La": 0.01}, "threshold_shift_V": 0.369, "largest_force_left_eV_per_angstrom": 0.069, "dopants": {"Dy": {"effective_coordination_number": 4.59, "oxygen_bond_angstrom": 2.212, "share_of_its_oxygens_on_Si": 0.7, "share_of_its_oxygens_on_Hf": 0.6}, "La": {"effective_coordination_number": 6.4, "oxygen_bond_angstrom": 2.476, "share_of_its_oxygens_on_Si": 0.57, "share_of_its_oxygens_on_Hf": 0.71}}, "Si_O_Si_bridges": 37, "oxygens_on_one_Si": 22, "O_O_bonds": 0}, "structure_from_the_learned_potentials": {"cell_angstrom": [10.5, 10.5, 28.0], "elements": "Si Si O O O O Si Si O Si Si Si O O Si O O O O O Si Si Si O Si Si O O Si Si O Si O O O O O Si Si O O O O O O O O O O O Si O Si O O O Si O O O Si O O O O O O O O Si Si O O O O O Hf Hf Hf O O O Hf O O O O O Hf O Hf O Hf O O O O Hf O O Hf O Hf Hf Hf O O Hf Hf O Hf O O O O O Hf O O O O O Hf Hf Hf O Hf O Hf O O O O O O Hf O O O O O Hf O Hf Dy O O Dy La O O La O O", "tags": "1110111010001000001010101001111100010000111001100100101001011110011001011121111112121222212121211222122211121122221211122121211222111122222211211111111111", "positions_angstrom": [[4.422, 9.256, 12.608], [8.023, 1.126, 9.197], [1.774, 5.632, 9.531], [2.651, 1.291, 7.243], [3.625, 9.382, 11.216], [9.318, 5.509, 18.67], [2.485, 7.742, 14.381], [8.625, 1.405, 6.133], [7.856, 7.606, 14.375], [2.862, 2.906, 7.173], [1.826, 6.92, 8.526], [10.411, 3.842, 6.084], [3.33, 3.988, 14.425], [6.499, 3.457, 7.407], [7.624, 4.631, 7.451], [4.256, 3.054, 6.252], [7.015, 5.874, 6.627], [8.949, 10.359, 5.711], [8.333, 8.566, 17.966], [7.37, 8.236, 5.585], [7.307, 6.474, 15.339], [3.783, 0.12, 7.28], [2.367, 4.176, 9.931], [3.461, 9.398, 6.249], [7.923, 5.154, 17.902], [7.291, 8.768, 8.791], [8.755, 1.414, 7.777], [5.822, 6.84, 15.964], [9.193, 0.591, 11.886], [7.265, 4.043, 10.26], [0.17, 1.23, 12.226], [4.812, 4.493, 11.782], [2.096, 7.242, 5.38], [6.136, 8.044, 7.901], [7.091, 1.838, 5.647], [1.291, 3.012, 10.404], [9.135, 4.276, 6.996], [0.604, 6.722, 5.867], [6.324, 7.329, 6.438], [3.176, 3.6, 8.632], [2.721, 1.803, 12.229], [3.693, 8.044, 13.37], [7.321, 2.458, 9.824], [7.843, 4.937, 9.014], [9.776, 2.42, 5.502], [7.57, 7.963, 10.124], [1.786, 8.298, 9.445], [1.421, 3.504, 6.667], [3.222, 7.095, 7.703], [8.043, 1.496, 12.643], [3.409, 7.758, 6.225], [8.639, 8.682, 7.832], [7.608, 10.029, 18.038], [4.869, 7.239, 5.716], [1.242, 6.939, 13.787], [10.0, 7.893, 5.602], [8.78, 8.806, 6.184], [1.7, 0.347, 10.242], [7.026, 10.352, 9.039], [3.299, 4.473, 11.218], [1.47, 1.607, 11.256], [7.962, 4.237, 11.735], [2.182, 9.08, 15.199], [5.224, 0.85, 7.056], [3.758, 9.966, 8.741], [3.149, 6.584, 15.454], [8.224, 6.128, 16.616], [0.204, 5.249, 5.247], [0.657, 6.54, 7.485], [2.692, 9.598, 9.906], [5.748, 2.313, 6.535], [9.134, 0.659, 10.282], [6.638, 5.67, 18.825], [9.773, 3.563, 13.945], [7.929, 2.462, 22.748], [10.449, 3.427, 16.625], [0.174, 0.651, 18.549], [4.777, 4.187, 18.57], [2.445, 6.892, 17.526], [6.007, 8.928, 12.504], [7.793, 3.641, 17.443], [2.679, 5.966, 22.741], [10.021, 7.603, 18.565], [10.371, 2.465, 22.691], [4.478, 0.087, 13.596], [7.931, 5.96, 22.743], [2.673, 9.466, 22.745], [10.325, 7.717, 20.734], [9.076, 7.714, 22.32], [3.614, 8.518, 17.639], [6.489, 9.462, 21.22], [5.222, 3.984, 16.597], [9.077, 0.711, 22.323], [1.206, 6.172, 19.137], [7.602, 4.208, 20.931], [0.333, 0.482, 16.517], [0.583, 9.276, 19.092], [3.823, 0.713, 22.321], [5.075, 0.712, 20.736], [7.604, 0.709, 20.935], [3.906, 2.111, 13.752], [5.076, 7.711, 20.734], [3.823, 7.714, 22.318], [3.825, 4.214, 22.322], [10.325, 2.046, 15.306], [6.314, 9.675, 19.027], [5.762, 4.635, 10.475], [1.24, 5.966, 21.215], [6.559, 2.24, 16.654], [4.033, 6.023, 18.512], [6.489, 5.96, 21.22], [7.603, 7.713, 20.933], [5.075, 4.212, 20.738], [10.326, 0.713, 20.735], [2.31, 0.459, 18.204], [10.372, 5.966, 22.688], [7.823, 3.313, 13.543], [8.67, 0.668, 18.418], [3.405, 2.843, 18.912], [2.353, 7.717, 20.926], [2.354, 0.716, 20.929], [5.01, 5.635, 12.928], [6.488, 2.459, 21.221], [4.78, 5.265, 14.909], [1.237, 9.466, 21.215], [0.791, 2.484, 19.124], [4.159, 1.07, 18.761], [10.367, 9.466, 22.69], [1.24, 2.465, 21.217], [2.678, 2.466, 22.746], [5.21, 3.096, 12.514], [0.571, 7.393, 16.956], [5.926, 2.307, 18.738], [5.972, 2.166, 14.688], [5.114, 9.462, 22.688], [9.076, 4.21, 22.318], [5.12, 2.462, 22.694], [5.122, 5.966, 22.694], [7.924, 9.462, 22.753], [2.354, 4.215, 20.931], [1.96, 4.883, 17.085], [0.541, 4.305, 18.379], [10.326, 4.211, 20.732], [2.493, 0.207, 16.232], [7.794, 7.764, 12.146], [6.994, 5.006, 14.588], [8.329, 1.862, 15.336], [5.474, 7.687, 18.189], [1.176, 4.97, 14.836], [2.037, 1.694, 14.956], [4.386, 1.015, 16.751], [6.976, 10.396, 14.243], [6.9, 0.062, 16.662], [8.855, 9.644, 12.537]]}, "structure_after_r2SCAN": {"cell_angstrom": [10.5, 10.5, 28.0], "elements": "Si Si O O O O Si Si O Si Si Si O O Si O O O O O Si Si Si O Si Si O O Si Si O Si O O O O O Si Si O O O O O O O O O O O Si O Si O O O Si O O O Si O O O O O O O O Si Si O O O O O Hf Hf Hf O O O Hf O O O O O Hf O Hf O Hf O O O O Hf O O Hf O Hf Hf Hf O O Hf Hf O Hf O O O O O Hf O O O O O Hf Hf Hf O Hf O Hf O O O O O O Hf O O O O O Hf O Hf Dy O O Dy La O O La O O", "tags": "1110111010001000001010101001111100010000111001100100101001011110011001011121111112121222212121211222122211121122221211122121211222111122222211211111111111", "positions_angstrom": [[4.502, 9.101, 12.531], [8.05, 1.099, 9.193], [1.774, 5.622, 9.529], [2.651, 1.291, 7.243], [3.659, 9.32, 11.18], [9.433, 5.273, 18.531], [2.571, 7.542, 14.249], [8.625, 1.405, 6.133], [7.891, 7.536, 14.325], [2.862, 2.906, 7.173], [1.826, 6.92, 8.526], [10.411, 3.842, 6.084], [3.452, 3.797, 14.368], [6.499, 3.457, 7.407], [7.624, 4.631, 7.451], [4.256, 3.054, 6.252], [7.015, 5.874, 6.627], [8.949, 10.359, 5.711], [8.43, 8.335, 17.836], [7.37, 8.236, 5.585], [7.386, 6.353, 15.255], [3.783, 0.12, 7.28], [2.357, 4.158, 9.927], [3.461, 9.398, 6.249], [8.036, 4.952, 17.76], [7.291, 8.768, 8.791], [8.755, 1.414, 7.777], [5.909, 6.678, 15.907], [9.26, 0.47, 11.818], [7.28, 4.007, 10.235], [0.223, 1.125, 12.205], [4.833, 4.381, 11.728], [2.096, 7.242, 5.38], [6.136, 8.044, 7.901], [7.091, 1.838, 5.647], [1.286, 2.987, 10.41], [9.135, 4.276, 6.996], [0.604, 6.722, 5.867], [6.324, 7.329, 6.438], [3.176, 3.6, 8.632], [2.779, 1.727, 12.158], [3.78, 7.86, 13.249], [7.358, 2.426, 9.818], [7.843, 4.937, 9.014], [9.776, 2.42, 5.502], [7.581, 7.937, 10.098], [1.777, 8.284, 9.445], [1.421, 3.504, 6.667], [3.222, 7.095, 7.703], [8.094, 1.37, 12.541], [3.409, 7.758, 6.225], [8.639, 8.682, 7.832], [7.717, 9.8, 17.892], [4.869, 7.239, 5.716], [1.338, 6.727, 13.648], [10.0, 7.893, 5.602], [8.78, 8.806, 6.184], [1.71, 0.31, 10.204], [7.026, 10.352, 9.039], [3.304, 4.424, 11.207], [1.503, 1.559, 11.22], [7.986, 4.204, 11.704], [2.255, 8.881, 15.058], [5.224, 0.85, 7.056], [3.758, 9.966, 8.741], [3.241, 6.402, 15.331], [8.33, 5.965, 16.502], [0.204, 5.249, 5.247], [0.657, 6.54, 7.485], [2.706, 9.566, 9.895], [5.748, 2.313, 6.535], [9.198, 0.592, 10.219], [6.75, 5.442, 18.692], [9.843, 3.399, 13.854], [8.045, 2.229, 22.599], [10.564, 3.208, 16.488], [0.303, 0.422, 18.398], [4.87, 3.973, 18.444], [2.559, 6.685, 17.395], [6.083, 8.758, 12.406], [7.907, 3.448, 17.272], [2.795, 5.734, 22.592], [10.13, 7.371, 18.415], [10.486, 2.232, 22.542], [4.566, -0.084, 13.539], [8.047, 5.728, 22.594], [2.788, 9.233, 22.596], [10.44, 7.484, 20.585], [9.191, 7.481, 22.171], [3.729, 8.313, 17.506], [6.604, 9.229, 21.071], [5.335, 3.782, 16.489], [9.192, 0.478, 22.174], [1.316, 5.955, 18.99], [7.717, 3.975, 20.782], [0.461, 0.279, 16.374], [0.698, 9.045, 18.939], [3.938, 0.48, 22.172], [5.19, 0.479, 20.587], [7.72, 0.476, 20.785], [4.006, 1.946, 13.662], [5.191, 7.478, 20.585], [3.938, 7.482, 22.168], [3.941, 3.981, 22.173], [10.424, 1.832, 15.161], [6.429, 9.468, 18.894], [5.766, 4.566, 10.42], [1.355, 5.734, 21.065], [6.675, 2.037, 16.533], [4.136, 5.811, 18.386], [6.605, 5.728, 21.07], [7.718, 7.48, 20.783], [5.19, 3.979, 20.588], [10.442, 0.48, 20.586], [2.432, 0.232, 18.063], [10.487, 5.733, 22.539], [7.894, 3.176, 13.463], [8.791, 0.433, 18.26], [3.522, 2.609, 18.787], [2.468, 7.484, 20.777], [2.47, 0.483, 20.78], [5.069, 5.486, 12.895], [6.604, 2.226, 21.072], [4.881, 5.093, 14.851], [1.352, 9.233, 21.066], [0.907, 2.252, 18.976], [4.274, 0.842, 18.607], [10.482, 9.233, 22.541], [1.355, 2.232, 21.068], [2.793, 2.233, 22.597], [5.24, 2.957, 12.396], [0.677, 7.167, 16.813], [6.043, 2.097, 18.602], [6.105, 2.04, 14.559], [5.229, 9.229, 22.539], [9.192, 3.977, 22.169], [5.235, 2.229, 22.545], [5.237, 5.733, 22.545], [8.04, 9.229, 22.604], [2.469, 3.982, 20.782], [2.094, 4.663, 16.949], [0.666, 4.068, 18.223], [10.441, 3.978, 20.583], [2.6, 0.006, 16.081], [7.892, 7.601, 12.07], [7.093, 4.898, 14.488], [8.442, 1.624, 15.235], [5.585, 7.476, 18.084], [1.295, 4.745, 14.689], [2.135, 1.511, 14.827], [4.49, 0.842, 16.596], [7.078, 10.207, 14.128], [6.986, -0.174, 16.53], [8.946, 9.507, 12.452]]}, "notes_on_the_results": {"known_limit": "Where our DFT code holds a lanthanide's 4f shell in the core, it uses pslibrary's PAW files with an added f projector. That projector was set by agreement with VASP, so a repeat in VASP isn't wholly independent. "}, "run_times": ["melt and quench of 2 cells with the learned potential PET-MAD, 64 runs (154 atoms): 1,974 to 5,751 s each on 4 vCPUs (AMD EPYC, Intel Xeon).", "r²SCAN relaxation in our DFT code, 128 runs (154 atoms): 101 to 719 s each on 16 vCPUs (AMD EPYC, Intel Xeon).", "HSE06 single point in our DFT code, 4 runs (154 atoms): 476 to 935 s each on 16 vCPUs (AMD EPYC, Intel Xeon)."]}